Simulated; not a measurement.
{"formula": "Sc2Se3", "space_group": "Fddd", "property": "relaxed structure and formation energy", "method": {"name": "r²SCAN", "program": "dft", "known_error": "On compounds other than oxides and halides in our tests, it missed measured formation enthalpies by 0.06 eV per atom and volumes by 1.6% on average. Its competing phases and elements may have used one too. Put on one zero, their energies agreed within 0.13 meV per atom in nine of ten, but about one magnetic run in fifty ended in another state."}, "notes": ["A learned potential took the relaxation's first steps, and DFT finished it. No distortion of lower symmetry was looked for, except any that an order of spins or orbitals brings, so the crystal may be unstable against one.", "The hull is built from a list of measured and predicted phases of these elements, in the same method. Most of those were relaxed by a learned potential and then loosely by DFT, which in a few left the potential's cell as it was.", "In our tests the cohesive energies of 22 transition metals missed by 0.4 eV per atom on average, and a compound carries its elements' errors in proportion.", "A label such as Sc1 counts that element's sites, in the structure's order.", "The formation energy is relative to hcp Sc (ferromagnetic in r²SCAN, unlike the real metal; the moments lower that metal by about 40 meV per Sc atom) and trigonal Se."], "caution": "Some of these results are doubtful; see the notes after them.", "values": {"formation_energy_eV_per_atom": -1.97, "energy_above_hull_meV_per_atom": 0, "cohesive_energy_eV_per_atom": 5.1, "band_gap_eV": 0.98, "gap_is_direct": false, "least_direct_gap_eV": 0.99, "density_g_per_cm3": 4.48, "volume_Å3_per_atom": 24.24, "magnetic_order": "none", "dimensions_of_bonding": 3, "is_polar": false, "nearest_neighbours_Å": {"Sc–Se": 2.69}, "neighbours": {"Sc1": "6 Se (4 at 2.69 and 2 at 2.73 Å) [ScSe₆ octahedron]", "Sc2": "6 Se (2 at 2.69, 2 at 2.71 and 2 at 2.72 Å) [ScSe₆ octahedron]", "Se1": "4 Sc (2 at 2.69 and 2 at 2.72 Å)", "Se2": "4 Sc (2 at 2.69, 1 at 2.71 and 1 at 2.73 Å)"}, "shortest_distances_of_other_pairs_Å": {"Sc–Sc": 3.83}, "lowest_mixture_of_other_formulas": [{"formula": "Sc5Se8", "space_group": "C2/m", "share_of_atoms": 0.65, "formation_energy_eV_per_atom": -1.818, "structure_is_from": "Alexandria"}, {"formula": "Sc3Se4", "space_group": "C2/m", "share_of_atoms": 0.35, "formation_energy_eV_per_atom": -1.966, "structure_is_by_analogy": true}], "energy_above_that_mixture_meV_per_atom": -100}, "measured": ["Measured: band gap 2.13 eV.", "Measured: cohesive energy 4.91 eV per atom (heats of formation).", "Measured: density 4.55 g/cm³ (Sc2S3 type, orthorhombic, 298 K)."], "structure": {"origin_choice": 2, "cell": {"a": 7.724, "b": 10.88, "c": 23.077}, "sites": [["Sc", "16g", 0.125, 0.125, 0.042], ["Sc", "16g", 0.125, 0.125, 0.3762], ["Se", "16e", 0.3704, 0.125, 0.125], ["Se", "32h", 0.1198, 0.3722, 0.2066]], "relaxed_in": "r²SCAN", "before_relaxation": {"source": "a calculated one from the Materials Project", "space_group": "Fddd", "origin_choice": 2, "cell": {"a": 7.736, "b": 10.901, "c": 23.111}, "sites": [["Sc", "16g", 0.125, 0.125, 0.042], ["Sc", "16g", 0.125, 0.125, 0.3762], ["Se", "16e", 0.3705, 0.125, 0.125], ["Se", "32h", 0.1197, 0.372, 0.2065]]}}, "notes_on_the_results": {"notes": ["Through its 6 Se, Sc1 shares edges with 8 Sc, and corners with 2 Sc (Sc–Se–Sc 177°). Through its 6 Se, Sc2 shares edges with 7 Sc, and corners with 4 Sc (Sc–Se–Sc 177 to 178°).", "Another structure of this formula, one built by analogy with a form of Sc₂S₃, in space group C2/m, lies 2 meV per atom above the crystal, which counts as a tie, and has nearly the same volume.", "The relaxed crystal is itself among the listed phases, one from the Materials Project, and the Materials Project or the COD lists a sample in its space group.", "No moments survive from a start with parallel spins.", "The band gap is indirect, from Γ to the zone-boundary point k = (0, 1, 0). The least direct gap lies at Γ. Here k is in the reciprocal axes of the conventional cell.", "At its size, the gap in r²SCAN is typically 20 to 40% too narrow, by our tests, and can be under half the real one."]}, "run_times": {"relaxation_and_ground_state": ["r²SCAN single point (20 atoms, 25 k-points, spin-polarised): 16 s on 4 vCPUs (AMD EPYC).", "r²SCAN single point, 2 runs (20 atoms, 96 k-points): 8 to 27 s each on 16 vCPUs.", "r²SCAN relaxation (20 atoms, 48 k-points, 4 steps): 8 s on 16 vCPUs (AMD EPYC).", "r²SCAN single point with band energies (20 atoms, 48 k-points, bands at 54 k-points): 11 s on 16 vCPUs (AMD EPYC).", "r²SCAN single point with band energies (20 atoms, 48 k-points, bands at 8 k-points): 54 s on 4 vCPUs (Intel Xeon).", "Together these used 19 vCPU-minutes."]}}